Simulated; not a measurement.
{"material": "amorphous SiO₂/largely crystalline HfO₂ with an oxide layer of 75% Ta and 25% V", "family": "dipole layers between amorphous silica and largely crystalline hafnia", "design": {"dopant": "Ta", "codopant": "V", "share": 25}, "added_cations_1e14_per_cm2": {"Ta": 5.44, "V": 1.81}, "method": "Learned potentials made this structure. NEP89 quenched the two films, and PET-MAD relaxed them, and then, with every mass set to 25 u, melted the middle of the stack at 5000 K, held it at 3200 K for 4.5 ps, cooled it to 1400 K in 9 ps and then to 100 K, and relaxed it. r²SCAN at 500 eV (PAW, Γ point, dipole correction) then relaxed it for up to 12 steps, towards 0.12 eV/Å. Atoms tagged 0 stayed where the potentials put them, and those tagged 2 moved as one body. The undoped stacks' and crystalline oxides' values were calculated beforehand in the DFT code, with the same PAW files. A threshold shift is the vacuum step of a blank, which is the same stack with a layer of HfO₂, less this stack's.", "check_against_measurements": "This method missed its check: for six elements, differences between mean shifts were 0.32 V off, where 0.25 was allowed and predicting no change gives 0.44. That supports a large change's direction, and not its size. The other quantities are unchecked. No measured shift was compared for V.", "limits": "There is no silicon channel, gate metal or fixed charge, and the layer was put at the interface by hand. The potentials have no explicit long-range electrostatics. PET-MAD's energies favour large dipoles more than r²SCAN's do, so it probably exaggerates differences between layers. The slab's free faces can set its gap. The melt's height is fixed by an assumed volume for each oxide, which the added thickness mostly repeats.", "note": "This is one small glass. Its step scatters from glass to glass by 0.6 to 1.2 V, depending on the layer, so only the mean of many is a prediction. A state's shares are as the DFT code divides it among the atoms, and another division would give other shares.", "zero_of_the_shifts": "The blank only adds HfO₂ to HfO₂, which should shift nothing, yet its vacuum step lies 0.26 ± 0.05 V from that of the stack with no layer, for an unknown cause. So the zero of these shifts is unsure by about that much, and those from the blank were mostly more negative than the measured ones. This layer's mean shift is negative from the blank and positive from the stack with no layer, so the calculation doesn't show which way it moves a threshold.", "threshold_shift_of_all_cells_V": {"mean": -0.199, "standard_error": 0.051, "cells": 126, "mean_from_the_stack_with_no_layer": 0.058}, "r2SCAN": {"vacuum_step_hafnia_less_silica_eV": -0.656, "slab_gap_eV": 2.609, "highest_filled_state_shares": {"O": 0.96, "Si": 0.0, "Hf": 0.04, "Ta": 0.0, "V": 0.0}, "lowest_empty_state_shares": {"O": 0.29, "Si": 0.0, "Hf": 0.03, "Ta": 0.06, "V": 0.62}, "threshold_shift_V": -0.62, "largest_force_left_eV_per_angstrom": 0.059, "dopants": {"Ta": {"effective_coordination_number": 4.99, "oxygen_bond_angstrom": 1.933, "share_of_its_oxygens_on_Si": 0.32, "share_of_its_oxygens_on_Hf": 0.54}, "V": {"effective_coordination_number": 3.62, "oxygen_bond_angstrom": 1.694, "share_of_its_oxygens_on_Si": 0.0, "share_of_its_oxygens_on_Hf": 0.62}}, "Si_O_Si_bridges": 43, "oxygens_on_one_Si": 10, "O_O_bonds": 0}, "structure_from_the_learned_potentials": {"cell_angstrom": [10.5, 10.5, 30.0], "elements": "O O O O O O Si O Si Si Si O O O O O Si Si Si O O O O O O Si Si Si O O O Si O O O O Si O O O O Si O O O O Si Si O O Si Si O O Si O O O O O Si Si Si Si O O O Si O O O Si O O Hf O O Hf Hf Hf O O O Hf O O O O Hf O O O Hf O O Hf O O O O Hf O Hf O O Hf O O O O O O Hf Hf Hf O Hf Hf O O O Hf Hf O Hf O O O Hf O Hf O O O O O O O O Hf Hf O O Hf O Ta O O O O O O O O Ta O O Ta O Ta Ta O V Ta O O V O O O O O", "tags": "0100011001001011101011011001110111101000011011110111000011000001101010102222111211211221221221212221112212222111221111111222111212112121212222111111111111111111111111111111", "positions_angstrom": [[2.609, 7.785, 8.278], [6.612, 9.434, 17.292], [5.663, 5.964, 8.495], [4.306, 8.141, 6.33], [8.296, 1.01, 6.166], [1.96, 9.365, 14.294], [8.858, 3.569, 11.3], [8.242, 5.737, 7.49], [5.286, 4.387, 8.429], [8.01, 10.346, 14.061], [10.488, 8.053, 6.444], [6.395, 3.799, 7.42], [3.435, 2.814, 11.737], [2.153, 3.563, 5.71], [4.913, 3.961, 9.96], [1.231, 9.589, 9.583], [3.476, 4.105, 10.75], [8.825, 5.439, 6.004], [1.267, 8.031, 9.124], [3.838, 4.085, 7.767], [4.618, 0.99, 10.213], [3.362, 5.595, 11.434], [0.274, 1.742, 6.0], [7.716, 4.719, 11.109], [8.021, 10.221, 12.473], [6.728, 1.001, 6.497], [0.624, 3.317, 6.244], [2.931, 9.279, 13.016], [7.847, 6.937, 9.745], [8.138, 5.056, 14.43], [6.477, 1.127, 8.125], [5.712, 0.273, 9.266], [1.151, 5.917, 12.767], [6.981, 10.366, 10.205], [5.35, 1.312, 12.734], [6.797, 8.0, 7.514], [0.824, 3.29, 9.343], [1.538, 8.068, 5.926], [9.853, 0.628, 8.194], [2.889, 5.972, 6.255], [6.051, 10.086, 6.073], [2.066, 6.588, 11.62], [1.161, 1.718, 9.621], [4.785, 4.361, 5.35], [3.048, 0.187, 12.228], [2.102, 4.085, 9.895], [4.097, 1.331, 11.716], [0.262, 0.378, 9.507], [9.567, 6.902, 5.706], [8.079, 2.144, 11.282], [8.164, 0.528, 11.098], [7.817, 6.34, 11.249], [9.976, 4.324, 5.674], [4.895, 9.647, 8.394], [7.15, 6.618, 8.307], [6.222, 2.207, 5.513], [2.502, 8.079, 12.045], [1.193, 6.904, 10.282], [7.487, 4.775, 5.241], [0.604, 3.731, 7.798], [3.409, 4.463, 6.233], [5.507, 8.925, 7.076], [6.265, 3.812, 5.799], [5.641, 1.497, 14.328], [4.44, 8.761, 13.423], [0.049, 7.833, 8.096], [9.933, 3.651, 10.092], [2.859, 7.511, 6.694], [6.473, 7.074, 11.894], [9.984, 9.557, 6.095], [9.677, 0.192, 10.671], [9.77, 0.587, 6.587], [8.864, 3.626, 22.745], [1.871, 8.877, 22.752], [7.114, 10.291, 23.23], [3.614, 1.231, 24.759], [0.235, 0.011, 21.125], [3.811, 9.21, 19.627], [1.876, 1.446, 20.816], [5.366, 2.378, 24.333], [0.183, 2.583, 20.832], [5.287, 0.309, 19.163], [3.619, 8.922, 24.71], [0.019, 9.319, 19.468], [3.603, 7.738, 21.082], [1.867, 6.155, 22.942], [7.117, 6.482, 24.755], [0.04, 5.204, 21.052], [7.115, 5.041, 23.229], [1.866, 3.627, 22.748], [9.694, 3.91, 12.667], [5.369, 3.624, 22.746], [3.615, 10.29, 23.234], [5.727, 8.321, 19.786], [8.865, 8.875, 22.749], [5.232, 3.205, 16.928], [0.117, 6.482, 24.757], [5.364, 0.904, 22.945], [7.116, 1.232, 24.755], [9.481, 10.28, 14.692], [8.794, 1.724, 20.686], [1.47, 0.464, 18.94], [8.865, 2.379, 24.33], [3.617, 3.673, 24.704], [7.107, 0.126, 21.054], [1.868, 7.626, 24.335], [1.866, 0.905, 22.944], [0.115, 1.233, 24.757], [3.618, 6.48, 24.755], [1.83, 6.683, 16.943], [8.976, 3.26, 19.268], [3.637, 2.534, 21.006], [0.116, 10.292, 23.233], [3.616, 5.041, 23.229], [9.009, 6.462, 20.433], [6.653, 4.622, 16.793], [5.467, 1.716, 20.684], [3.563, 4.105, 19.581], [7.152, 5.882, 21.005], [5.907, 6.425, 14.61], [3.527, 4.399, 17.292], [5.367, 7.627, 24.331], [1.866, 2.378, 24.333], [0.115, 8.923, 24.708], [5.275, 6.639, 20.746], [3.696, 5.261, 21.204], [8.627, 8.193, 19.386], [8.866, 0.902, 22.942], [1.828, 6.806, 20.753], [5.364, 8.876, 22.746], [10.35, 6.564, 16.761], [5.228, 3.145, 19.07], [5.367, 6.153, 22.94], [8.954, 0.307, 19.166], [7.113, 8.924, 24.705], [1.861, 5.384, 19.309], [7.116, 3.675, 24.707], [3.448, 0.029, 21.081], [0.113, 3.674, 24.704], [0.116, 5.042, 23.23], [8.866, 7.627, 24.334], [8.867, 6.154, 22.943], [0.025, 7.744, 20.872], [7.219, 9.642, 19.212], [9.79, 5.72, 18.621], [0.409, 9.33, 15.429], [4.441, 6.071, 18.98], [7.245, 1.178, 14.49], [3.713, 9.431, 17.626], [8.983, 6.659, 12.323], [7.113, 2.656, 20.968], [1.894, 8.377, 19.402], [4.887, 0.27, 15.12], [7.226, 8.948, 14.433], [5.138, 0.03, 17.01], [4.387, 6.894, 16.426], [2.001, 2.852, 19.248], [10.008, 5.536, 13.626], [3.549, 1.748, 17.103], [1.711, 1.696, 17.477], [6.03, 7.86, 13.522], [5.219, 2.916, 14.912], [7.233, 5.719, 15.661], [0.18, 3.942, 19.287], [6.258, 1.578, 17.124], [0.034, 5.118, 15.365], [3.409, 6.162, 17.42], [8.241, 6.774, 16.452], [1.034, 0.544, 16.204], [10.345, 7.594, 14.841], [0.016, 8.704, 17.22], [0.505, 3.174, 17.449]]}, "structure_after_r2SCAN": {"cell_angstrom": [10.5, 10.5, 30.0], "elements": "O O O O O O Si O Si Si Si O O O O O Si Si Si O O O O O O Si Si Si O O O Si O O O O Si O O O O Si O O O O Si Si O O Si Si O O Si O O O O O Si Si Si Si O O O Si O O O Si O O Hf O O Hf Hf Hf O O O Hf O O O O Hf O O O Hf O O Hf O O O O Hf O Hf O O Hf O O O O O O Hf Hf Hf O Hf Hf O O O Hf Hf O Hf O O O Hf O Hf O O O O O O O O Hf Hf O O Hf O Ta O O O O O O O O Ta O O Ta O Ta Ta O V Ta O O V O O O O O", "tags": "0100011001001011101011011001110111101000011011110111000011000001101010102222111211211221221221212221112212222111221111111222111212112121212222111111111111111111111111111111", "positions_angstrom": [[2.609, 7.785, 8.278], [6.586, 9.249, 17.357], [5.663, 5.964, 8.495], [4.306, 8.141, 6.33], [8.296, 1.01, 6.166], [1.849, 9.221, 14.236], [8.879, 3.584, 11.316], [8.242, 5.737, 7.49], [5.286, 4.387, 8.429], [7.998, 10.275, 14.093], [10.488, 8.053, 6.444], [6.395, 3.799, 7.42], [3.459, 2.784, 11.75], [2.153, 3.563, 5.71], [4.92, 3.945, 9.956], [1.207, 9.56, 9.598], [3.488, 4.074, 10.76], [8.825, 5.439, 6.004], [1.264, 8.006, 9.131], [3.838, 4.085, 7.767], [4.629, 0.945, 10.258], [3.351, 5.561, 11.442], [0.274, 1.742, 6.0], [7.748, 4.727, 11.047], [8.112, 10.252, 12.507], [6.728, 1.001, 6.497], [0.624, 3.317, 6.244], [2.878, 9.223, 12.997], [7.824, 6.965, 9.748], [8.089, 5.169, 14.436], [6.477, 1.127, 8.125], [5.726, 0.267, 9.282], [1.164, 5.952, 12.8], [7.003, 10.396, 10.231], [5.306, 1.224, 12.814], [6.797, 8.0, 7.514], [0.844, 3.262, 9.337], [1.538, 8.068, 5.926], [9.853, 0.628, 8.194], [2.889, 5.972, 6.255], [6.051, 10.086, 6.073], [2.059, 6.563, 11.606], [1.212, 1.688, 9.563], [4.785, 4.361, 5.35], [3.004, 0.162, 12.26], [2.123, 4.05, 9.894], [4.087, 1.285, 11.76], [0.273, 0.373, 9.499], [9.567, 6.902, 5.706], [8.074, 2.17, 11.331], [8.188, 0.563, 11.132], [7.818, 6.342, 11.249], [9.976, 4.324, 5.674], [4.895, 9.647, 8.394], [7.15, 6.618, 8.307], [6.222, 2.207, 5.513], [2.509, 8.074, 11.941], [1.184, 6.847, 10.257], [7.487, 4.775, 5.241], [0.604, 3.731, 7.798], [3.409, 4.463, 6.233], [5.507, 8.925, 7.076], [6.265, 3.812, 5.799], [5.592, 1.36, 14.417], [4.373, 8.701, 13.435], [0.049, 7.833, 8.096], [9.966, 3.584, 10.114], [2.859, 7.511, 6.694], [6.449, 6.983, 11.929], [9.984, 9.557, 6.095], [9.697, 0.256, 10.673], [9.77, 0.587, 6.587], [8.834, 3.394, 22.834], [1.842, 8.645, 22.841], [7.085, 10.058, 23.319], [3.585, 0.999, 24.848], [0.2, -0.211, 21.211], [3.798, 8.995, 19.716], [1.847, 1.228, 20.919], [5.336, 2.146, 24.422], [0.151, 2.366, 20.941], [5.27, 0.106, 19.253], [3.59, 8.69, 24.799], [-0.001, 9.091, 19.567], [3.584, 7.535, 21.171], [1.838, 5.923, 23.031], [7.088, 6.249, 24.844], [0.003, 4.976, 21.122], [7.086, 4.808, 23.318], [1.837, 3.395, 22.837], [9.674, 3.97, 12.68], [5.34, 3.392, 22.835], [3.586, 10.058, 23.323], [5.714, 8.106, 19.874], [8.836, 8.643, 22.838], [5.248, 3.05, 17.044], [0.088, 6.249, 24.846], [5.335, 0.671, 23.034], [7.087, 1.0, 24.844], [9.433, 10.157, 14.806], [8.77, 1.485, 20.778], [1.443, 0.25, 19.03], [8.836, 2.146, 24.419], [3.588, 3.441, 24.793], [7.083, -0.088, 21.134], [1.839, 7.394, 24.424], [1.837, 0.673, 23.033], [0.086, 1.001, 24.846], [3.589, 6.247, 24.844], [1.746, 6.428, 17.037], [8.953, 3.004, 19.329], [3.607, 2.319, 21.102], [0.087, 10.06, 23.322], [3.587, 4.808, 23.318], [8.981, 6.248, 20.514], [6.657, 4.467, 16.774], [5.447, 1.502, 20.792], [3.53, 3.88, 19.688], [7.128, 5.673, 21.095], [5.811, 6.419, 14.72], [3.486, 4.167, 17.413], [5.338, 7.395, 24.42], [1.837, 2.146, 24.422], [0.086, 8.691, 24.797], [5.253, 6.434, 20.852], [3.665, 5.055, 21.297], [8.603, 7.975, 19.471], [8.837, 0.67, 23.031], [1.816, 6.589, 20.847], [5.335, 8.643, 22.835], [10.285, 6.374, 16.849], [5.216, 2.961, 19.18], [5.338, 5.92, 23.029], [8.934, 0.075, 19.253], [7.084, 8.692, 24.794], [1.847, 5.174, 19.396], [7.087, 3.442, 24.796], [3.419, -0.187, 21.164], [0.084, 3.442, 24.793], [0.087, 4.81, 23.319], [8.838, 7.395, 24.422], [8.838, 5.922, 23.032], [0.007, 7.515, 20.952], [7.194, 9.424, 19.284], [9.766, 5.5, 18.693], [0.363, 9.175, 15.48], [4.408, 5.867, 19.078], [7.203, 1.074, 14.56], [3.71, 9.232, 17.718], [8.991, 6.676, 12.303], [7.099, 2.438, 21.056], [1.877, 8.157, 19.492], [4.877, 0.106, 15.203], [7.201, 8.864, 14.364], [5.113, -0.142, 17.102], [4.304, 6.65, 16.547], [1.955, 2.634, 19.358], [10.009, 5.59, 13.674], [3.55, 1.543, 17.236], [1.707, 1.488, 17.576], [5.955, 7.776, 13.542], [5.137, 2.754, 15.034], [7.163, 5.685, 15.721], [0.14, 3.707, 19.386], [6.24, 1.407, 17.219], [-0.033, 4.995, 15.39], [3.334, 5.926, 17.55], [8.165, 6.687, 16.588], [1.076, 0.315, 16.284], [10.262, 7.437, 14.852], [-0.009, 8.497, 17.258], [0.505, 2.962, 17.532]]}, "run_times": ["melt and quench of 2 cells with the learned potential PET-MAD, 64 runs (172 atoms): 2,149 to 5,078 s each on 4 vCPUs (AMD EPYC, Intel Xeon).", "r²SCAN relaxation, 128 runs (172 atoms): 144 to 738 s each on 16 vCPUs (AMD EPYC, Intel Xeon).", "HSE06 single point, 4 runs (172 atoms): 580 to 1,245 s each on 16 vCPUs (AMD EPYC, Intel Xeon)."]}